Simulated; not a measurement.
{"formula": "ZrTi2O6", "space_group": "P1", "property": "infrared spectrum", "method": {"name": "r²SCAN, from the harmonic vibrations at Γ and the Born charges", "program": "dft", "known_error": "In our tests of r²SCAN on 200 measured infrared and Raman lines of 41 crystals, half of the frequencies were within 1.6% and nine in ten within 7%, soft ones worst, but no intensity was compared with a measurement."}, "notes": ["By symmetry, the optical modes are 105A, seen in both Raman and infrared spectra.", "Only a few kinds of bond are examined in naming a mode's motion, so it may also stretch others.", "The lines are at their harmonic, transverse frequencies. Stability away from Γ wasn't calculated. Intensities are areas, averaged over directions and for a mole of the formula as it's written. A relative one has the largest as 100. Only the main shares of the kinetic energy are given.", "The remaining notes are on the crystal's structure and ground state.", "In a wide-gap oxide of Ti, V, Nb, Ta, Mo or W, the gap in r²SCAN is typically 0 to 15% below the measured edge of absorption, by our tests."], "caution": "Some of these results are doubtful; see the notes after them.", "values": {"infrared_active_lines": 105, "strongest_line_cm-1": 379, "its_intensity_km_per_mol": 900, "total_intensity_km_per_mol": 17237, "highest_polar_longitudinal_frequency_cm-1": 830, "lines": [{"frequency_cm-1": 65, "symmetry": "A", "relative_intensity": 9, "raman_active": true, "kinetic_energy": "Zr 54%, O 32%"}, {"frequency_cm-1": 71, "symmetry": "A", "relative_intensity": 0, "raman_active": true, "kinetic_energy": "Zr 45%, O 29%, Ti 26%"}, {"frequency_cm-1": 86, "symmetry": "A", "relative_intensity": 0, "raman_active": true, "kinetic_energy": "Ti 43%, O 37%, Zr 19%"}, {"frequency_cm-1": 89, "symmetry": "A", "relative_intensity": 2, "raman_active": true, "kinetic_energy": "Zr 52%, Ti 28%, O 20%"}, {"frequency_cm-1": 100, "symmetry": "A", "relative_intensity": 12, "raman_active": true, "kinetic_energy": "Zr 50%, Ti 28%, O 23%"}, {"frequency_cm-1": 106, "symmetry": "A", "relative_intensity": 12, "raman_active": true, "kinetic_energy": "Zr 38%, Ti 38%, O 24%"}, {"frequency_cm-1": 124, "symmetry": "A", "relative_intensity": 16, "raman_active": true, "kinetic_energy": "O 46%, Zr 28%, Ti 27%"}, {"frequency_cm-1": 132, "symmetry": "A", "relative_intensity": 14, "raman_active": true, "kinetic_energy": "Ti 48%, Zr 41%"}, {"frequency_cm-1": 136, "symmetry": "A", "relative_intensity": 31, "raman_active": true, "kinetic_energy": "Ti 39%, Zr 32%, O 29%"}, {"frequency_cm-1": 141, "symmetry": "A", "relative_intensity": 25, "raman_active": true, "kinetic_energy": "Zr 37%, Ti 32%, O 32%"}, {"frequency_cm-1": 148, "symmetry": "A", "relative_intensity": 18, "raman_active": true, "kinetic_energy": "Ti 48%, Zr 27%, O 25%"}, {"frequency_cm-1": 161, "symmetry": "A", "relative_intensity": 8, "raman_active": true, "kinetic_energy": "Ti 43%, Zr 36%, O 21%"}, {"frequency_cm-1": 171, "symmetry": "A", "relative_intensity": 5, "raman_active": true, "kinetic_energy": "Zr 47%, Ti 26%, O 26%"}, {"frequency_cm-1": 176, "symmetry": "A", "relative_intensity": 39, "raman_active": true, "kinetic_energy": "O 51%, Ti 27%, Zr 22%"}, {"frequency_cm-1": 178, "symmetry": "A", "relative_intensity": 19, "raman_active": true, "kinetic_energy": "Zr 47%, O 34%, Ti 19%"}, {"frequency_cm-1": 180, "symmetry": "A", "relative_intensity": 45, "raman_active": true, "kinetic_energy": "O 44%, Zr 36%, Ti 19%"}, {"frequency_cm-1": 183, "symmetry": "A", "relative_intensity": 11, "raman_active": true, "kinetic_energy": "O 45%, Zr 34%, Ti 21%"}, {"frequency_cm-1": 194, "symmetry": "A", "relative_intensity": 5, "raman_active": true, "kinetic_energy": "O 39%, Zr 32%, Ti 29%"}, {"frequency_cm-1": 196, "symmetry": "A", "relative_intensity": 11, "raman_active": true, "kinetic_energy": "Ti 43%, O 36%, Zr 21%"}, {"frequency_cm-1": 202, "symmetry": "A", "relative_intensity": 41, "raman_active": true, "kinetic_energy": "Ti 53%, O 38%"}, {"frequency_cm-1": 207, "symmetry": "A", "relative_intensity": 24, "raman_active": true, "kinetic_energy": "Ti 53%, O 36%"}, {"frequency_cm-1": 210, "symmetry": "A", "relative_intensity": 5, "raman_active": true, "kinetic_energy": "Ti 59%, O 33%"}, {"frequency_cm-1": 212, "symmetry": "A", "relative_intensity": 5, "raman_active": true, "kinetic_energy": "O 52%, Ti 39%"}, {"frequency_cm-1": 223, "symmetry": "A", "relative_intensity": 6, "raman_active": true, "kinetic_energy": "O 61%, Ti 30%"}, {"frequency_cm-1": 228, "symmetry": "A", "relative_intensity": 32, "raman_active": true, "kinetic_energy": "O 57%, Ti 38%"}, {"frequency_cm-1": 233, "symmetry": "A", "relative_intensity": 85, "raman_active": true, "kinetic_energy": "O 62%, Ti 28%"}, {"frequency_cm-1": 236, "symmetry": "A", "relative_intensity": 21, "raman_active": true, "kinetic_energy": "O 69%, Ti 23%"}, {"frequency_cm-1": 238, "symmetry": "A", "relative_intensity": 84, "raman_active": true, "kinetic_energy": "O 68%, Ti 27%"}, {"frequency_cm-1": 244, "symmetry": "A", "relative_intensity": 26, "raman_active": true, "kinetic_energy": "O 71%, Ti 23%"}, {"frequency_cm-1": 256, "symmetry": "A", "relative_intensity": 40, "raman_active": true, "kinetic_energy": "O 51%, Ti 37%"}, {"frequency_cm-1": 260, "symmetry": "A", "relative_intensity": 35, "raman_active": true, "kinetic_energy": "O 60%, Ti 33%"}, {"frequency_cm-1": 269, "symmetry": "A", "relative_intensity": 12, "raman_active": true, "kinetic_energy": "O 80%, Ti 16%"}, {"frequency_cm-1": 272, "symmetry": "A", "relative_intensity": 9, "raman_active": true, "kinetic_energy": "Ti 46%, O 33%, Zr 21%"}, {"frequency_cm-1": 273, "symmetry": "A", "relative_intensity": 53, "raman_active": true, "kinetic_energy": "O 51%, Ti 33%, Zr 16%"}, {"frequency_cm-1": 283, "symmetry": "A", "relative_intensity": 46, "raman_active": true, "kinetic_energy": "O 66%, Ti 23%"}, {"frequency_cm-1": 289, "symmetry": "A", "relative_intensity": 4, "raman_active": true, "kinetic_energy": "O 73%, Ti 18%"}, {"frequency_cm-1": 296, "symmetry": "A", "relative_intensity": 4, "raman_active": true, "kinetic_energy": "O 71%, Ti 22%"}, {"frequency_cm-1": 297, "symmetry": "A", "relative_intensity": 90, "raman_active": true, "kinetic_energy": "O 65%, Ti 27%"}, {"frequency_cm-1": 305, "symmetry": "A", "relative_intensity": 2, "raman_active": true, "kinetic_energy": "O 64%, Ti 32%"}, {"frequency_cm-1": 312, "symmetry": "A", "relative_intensity": 14, "raman_active": true, "kinetic_energy": "O 68%, Ti 29%"}, {"frequency_cm-1": 316, "symmetry": "A", "relative_intensity": 30, "raman_active": true, "kinetic_energy": "O 60%, Ti 33%"}, {"frequency_cm-1": 327, "symmetry": "A", "relative_intensity": 4, "raman_active": true, "kinetic_energy": "O 78%, Ti 21%"}, {"frequency_cm-1": 334, "symmetry": "A", "relative_intensity": 40, "raman_active": true, "kinetic_energy": "O 57%, Ti 37%"}, {"frequency_cm-1": 335, "symmetry": "A", "relative_intensity": 9, "raman_active": true, "kinetic_energy": "O 66%, Ti 27%"}, {"frequency_cm-1": 345, "symmetry": "A", "relative_intensity": 4, "raman_active": true, "kinetic_energy": "O 59%, Ti 36%"}, {"frequency_cm-1": 349, "symmetry": "A", "relative_intensity": 27, "raman_active": true, "kinetic_energy": "O 57%, Ti 34%"}, {"frequency_cm-1": 350, "symmetry": "A", "relative_intensity": 20, "raman_active": true, "kinetic_energy": "O 55%, Ti 38%"}, {"frequency_cm-1": 351, "symmetry": "A", "relative_intensity": 8, "raman_active": true, "kinetic_energy": "O 62%, Ti 31%"}, {"frequency_cm-1": 353, "symmetry": "A", "relative_intensity": 2, "raman_active": true, "kinetic_energy": "O 59%, Ti 35%"}, {"frequency_cm-1": 356, "symmetry": "A", "relative_intensity": 5, "raman_active": true, "kinetic_energy": "O 75%, Ti 23%"}, {"frequency_cm-1": 360, "symmetry": "A", "relative_intensity": 0, "raman_active": true, "kinetic_energy": "O 76%"}, {"frequency_cm-1": 363, "symmetry": "A", "relative_intensity": 4, "raman_active": true, "kinetic_energy": "O 75%, Ti 18%"}, {"frequency_cm-1": 365, "symmetry": "A", "relative_intensity": 23, "raman_active": true, "kinetic_energy": "O 70%, Ti 26%"}, {"frequency_cm-1": 371, "symmetry": "A", "relative_intensity": 9, "raman_active": true, "kinetic_energy": "O 68%, Ti 22%"}, {"frequency_cm-1": 375, "symmetry": "A", "relative_intensity": 19, "raman_active": true, "kinetic_energy": "O 59%, Ti 36%"}, {"frequency_cm-1": 379, "symmetry": "A", "relative_intensity": 100, "raman_active": true, "kinetic_energy": "O 68%, Ti 24%"}, {"frequency_cm-1": 387, "symmetry": "A", "relative_intensity": 2, "raman_active": true, "kinetic_energy": "O 88%"}, {"frequency_cm-1": 395, "symmetry": "A", "relative_intensity": 25, "raman_active": true, "kinetic_energy": "O 80%, Ti 16%", "motion": "stretches Ti–O"}, {"frequency_cm-1": 398, "symmetry": "A", "relative_intensity": 37, "raman_active": true, "kinetic_energy": "O 73%, Ti 21%"}, {"frequency_cm-1": 409, "symmetry": "A", "relative_intensity": 65, "raman_active": true, "kinetic_energy": "O 87%", "motion": "stretches Ti–O"}, {"frequency_cm-1": 409, "symmetry": "A", "relative_intensity": 9, "raman_active": true, "kinetic_energy": "O 89%"}, {"frequency_cm-1": 413, "symmetry": "A", "relative_intensity": 63, "raman_active": true, "kinetic_energy": "O 83%, Ti 16%", "motion": "stretches Ti–O"}, {"frequency_cm-1": 418, "symmetry": "A", "relative_intensity": 3, "raman_active": true, "kinetic_energy": "O 90%", "motion": "stretches Ti–O"}, {"frequency_cm-1": 420, "symmetry": "A", "relative_intensity": 51, "raman_active": true, "kinetic_energy": "O 88%", "motion": "stretches Ti–O"}, {"frequency_cm-1": 421, "symmetry": "A", "relative_intensity": 10, "raman_active": true, "kinetic_energy": "O 89%", "motion": "stretches Ti–O"}, {"frequency_cm-1": 425, "symmetry": "A", "relative_intensity": 40, "raman_active": true, "kinetic_energy": "O 85%", "motion": "stretches Ti–O"}, {"frequency_cm-1": 430, "symmetry": "A", "relative_intensity": 47, "raman_active": true, "kinetic_energy": "O 85%", "motion": "stretches Ti–O"}, {"frequency_cm-1": 432, "symmetry": "A", "relative_intensity": 48, "raman_active": true, "kinetic_energy": "O 83%"}, {"frequency_cm-1": 449, "symmetry": "A", "relative_intensity": 9, "raman_active": true, "kinetic_energy": "O 83%"}, {"frequency_cm-1": 449, "symmetry": "A", "relative_intensity": 16, "raman_active": true, "kinetic_energy": "O 74%, Ti 21%", "motion": "stretches Ti–O"}, {"frequency_cm-1": 458, "symmetry": "A", "relative_intensity": 4, "raman_active": true, "kinetic_energy": "O 75%, Ti 24%", "motion": "stretches Ti–O"}, {"frequency_cm-1": 466, "symmetry": "A", "relative_intensity": 14, "raman_active": true, "kinetic_energy": "O 83%", "motion": "stretches Ti–O"}, {"frequency_cm-1": 468, "symmetry": "A", "relative_intensity": 22, "raman_active": true, "kinetic_energy": "O 73%, Ti 21%", "motion": "stretches Ti–O"}, {"frequency_cm-1": 473, "symmetry": "A", "relative_intensity": 43, "raman_active": true, "kinetic_energy": "O 83%", "motion": "stretches Ti–O"}, {"frequency_cm-1": 477, "symmetry": "A", "relative_intensity": 14, "raman_active": true, "kinetic_energy": "O 76%, Ti 22%", "motion": "stretches Ti–O"}, {"frequency_cm-1": 482, "symmetry": "A", "relative_intensity": 6, "raman_active": true, "kinetic_energy": "O 89%", "motion": "stretches Ti–O"}, {"frequency_cm-1": 485, "symmetry": "A", "relative_intensity": 27, "raman_active": true, "kinetic_energy": "O 88%", "motion": "stretches Ti–O"}, {"frequency_cm-1": 489, "symmetry": "A", "relative_intensity": 7, "raman_active": true, "kinetic_energy": "O 87%", "motion": "stretches Ti–O"}, {"frequency_cm-1": 503, "symmetry": "A", "relative_intensity": 10, "raman_active": true, "kinetic_energy": "O 83%", "motion": "stretches Ti–O"}, {"frequency_cm-1": 507, "symmetry": "A", "relative_intensity": 0, "raman_active": true, "kinetic_energy": "O 87%", "motion": "stretches Ti–O"}, {"frequency_cm-1": 514, "symmetry": "A", "relative_intensity": 0, "raman_active": true, "kinetic_energy": "O 86%", "motion": "stretches Ti–O"}, {"frequency_cm-1": 520, "symmetry": "A", "relative_intensity": 1, "raman_active": true, "kinetic_energy": "O 88%", "motion": "stretches Ti–O"}, {"frequency_cm-1": 523, "symmetry": "A", "relative_intensity": 5, "raman_active": true, "kinetic_energy": "O 88%", "motion": "stretches Ti–O"}, {"frequency_cm-1": 526, "symmetry": "A", "relative_intensity": 0, "raman_active": true, "kinetic_energy": "O 84%"}, {"frequency_cm-1": 529, "symmetry": "A", "relative_intensity": 49, "raman_active": true, "kinetic_energy": "O 68%, Ti 26%", "motion": "stretches Ti–O"}, {"frequency_cm-1": 535, "symmetry": "A", "relative_intensity": 0, "raman_active": true, "kinetic_energy": "O 82%"}, {"frequency_cm-1": 542, "symmetry": "A", "relative_intensity": 29, "raman_active": true, "kinetic_energy": "O 77%, Ti 21%", "motion": "stretches Ti–O"}, {"frequency_cm-1": 555, "symmetry": "A", "relative_intensity": 5, "raman_active": true, "kinetic_energy": "O 93%", "motion": "stretches Ti–O"}, {"frequency_cm-1": 568, "symmetry": "A", "relative_intensity": 0, "raman_active": true, "kinetic_energy": "O 91%", "motion": "stretches Ti–O"}, {"frequency_cm-1": 579, "symmetry": "A", "relative_intensity": 0, "raman_active": true, "kinetic_energy": "O 91%", "motion": "stretches Ti–O"}, {"frequency_cm-1": 583, "symmetry": "A", "relative_intensity": 0, "raman_active": true, "kinetic_energy": "O 94%", "motion": "stretches Ti–O"}, {"frequency_cm-1": 596, "symmetry": "A", "relative_intensity": 4, "raman_active": true, "kinetic_energy": "O 91%", "motion": "stretches Ti–O"}, {"frequency_cm-1": 612, "symmetry": "A", "relative_intensity": 1, "raman_active": true, "kinetic_energy": "O 94%", "motion": "stretches Ti–O"}, {"frequency_cm-1": 629, "symmetry": "A", "relative_intensity": 0, "raman_active": true, "kinetic_energy": "O 87%", "motion": "stretches Ti–O"}, {"frequency_cm-1": 636, "symmetry": "A", "relative_intensity": 0, "raman_active": true, "kinetic_energy": "O 99%", "motion": "stretches Ti–O"}, {"frequency_cm-1": 709, "symmetry": "A", "relative_intensity": 4, "raman_active": true, "kinetic_energy": "O 99%", "motion": "stretches Ti–O"}, {"frequency_cm-1": 714, "symmetry": "A", "relative_intensity": 10, "raman_active": true, "kinetic_energy": "O 99%", "motion": "stretches Ti–O"}, {"frequency_cm-1": 718, "symmetry": "A", "relative_intensity": 0, "raman_active": true, "kinetic_energy": "O 97%", "motion": "stretches Ti–O"}, {"frequency_cm-1": 748, "symmetry": "A", "relative_intensity": 0, "raman_active": true, "kinetic_energy": "O 88%", "motion": "stretches Ti–O"}, {"frequency_cm-1": 753, "symmetry": "A", "relative_intensity": 2, "raman_active": true, "kinetic_energy": "O 81%, Ti 17%", "motion": "stretches Ti–O"}, {"frequency_cm-1": 772, "symmetry": "A", "relative_intensity": 0, "raman_active": true, "kinetic_energy": "O 95%", "motion": "stretches Ti–O"}, {"frequency_cm-1": 775, "symmetry": "A", "relative_intensity": 0, "raman_active": true, "kinetic_energy": "O 81%", "motion": "stretches Ti–O"}, {"frequency_cm-1": 787, "symmetry": "A", "relative_intensity": 0, "raman_active": true, "kinetic_energy": "O 96%", "motion": "stretches Ti–O"}, {"frequency_cm-1": 802, "symmetry": "A", "relative_intensity": 0, "raman_active": true, "kinetic_energy": "O 88%", "motion": "stretches Ti–O"}, {"frequency_cm-1": 805, "symmetry": "A", "relative_intensity": 0, "raman_active": true, "kinetic_energy": "O 80%, Ti 19%", "motion": "stretches Ti–O"}]}, "structure": {"cell": {"a": 4.721, "b": 5.544, "c": 15.002, "alpha": 89.94, "beta": 88.8, "gamma": 89.93}, "sites": [["Zr", "1a", 0, 0, 0], ["Zr", "1a", 0.0108, 0.9789, 0.3289], ["Zr", "1a", 0.4954, 0.1112, 0.5041], ["Zr", "1a", 0.9803, 0.595, 0.8342], ["Ti", "1a", 0.4764, 0.489, 0.664], ["Ti", "1a", 0.5022, 0.4764, 0.3324], ["Ti", "1a", 0.4988, 0.4731, 1.0024], ["Ti", "1a", 0.4814, 0.123, 0.8305], ["Ti", "1a", 0.5136, 0.1151, 0.1677], ["Ti", "1a", 0.9873, 0.6203, 0.5009], ["Ti", "1a", 1.0081, 0.6047, 0.1646], ["Ti", "1a", 0.9811, 0.9838, 0.6707], ["O", "1a", 0.186, 0.9127, 0.5623], ["O", "1a", 0.2023, 0.6887, 0.7183], ["O", "1a", 0.2315, 0.6754, 0.0566], ["O", "1a", 0.2268, 0.9047, 0.8852], ["O", "1a", 0.2505, 0.9011, 0.2165], ["O", "1a", 0.2469, 0.6807, 0.3939], ["O", "1a", 0.226, 0.1918, 0.7287], ["O", "1a", 0.2728, 0.4139, 0.2248], ["O", "1a", 0.2549, 0.421, 0.5584], ["O", "1a", 0.2598, 0.3918, 0.9027], ["O", "1a", 0.29, 0.1973, 0.3887], ["O", "1a", 0.309, 0.1849, 0.0624], ["O", "1a", 0.6663, 0.4175, 0.7723], ["O", "1a", 0.7154, 0.1908, 0.2729], ["O", "1a", 0.7207, 0.2028, 0.9309], ["O", "1a", 0.713, 0.1907, 0.6181], ["O", "1a", 0.7413, 0.4151, 0.4414], ["O", "1a", 0.7562, 0.4023, 0.1044], ["O", "1a", 0.7387, 0.686, 0.6071], ["O", "1a", 0.7535, 0.6922, 0.949], ["O", "1a", 0.7458, 0.9162, 0.7766], ["O", "1a", 0.7807, 0.9062, 0.117], ["O", "1a", 0.7817, 0.6683, 0.2739], ["O", "1a", 0.7845, 0.8968, 0.443]], "relaxed_in": "r²SCAN", "starting_structure": "a calculated one from the Materials Project"}, "ground_state": {"method": "r²SCAN", "program": "dft", "energy_above_hull_meV_per_atom": 32, "magnetic_order": "none"}, "notes_on_the_results": {"notes": ["The second strongest line, at 297 cm⁻¹, is 90% as strong as the strongest, so a small error could make them change places.", "The Born charges, as means over directions and each element's atoms, are 5.91 for Zr, 5.88 for Ti and −2.95 for O. A line's dipole needn't follow from the mean Born charges, since their principal values run from 4.80 to 6.94 for Ti and from −5.07 to −1.19 for O."]}, "run_times": {"this_property": ["r²SCAN DFPT Γ-point phonons, permittivity and Born charges with their ground state (36 atoms, 24 k-points, further k-points of its own for the field's response): 8 s on one H100 GPU."]}}